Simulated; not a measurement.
{"formula": "RhPd8Pt2", "space_group": "C2/m", "property": "relaxed structure and formation energy", "method": {"name": "r²SCAN", "program": "dft", "known_error": "On alloys and other crystals with few anions or none in our tests, it missed measured formation enthalpies by 0.05 eV per atom and volumes by 1.5% on average. Its competing phases and elements may have used any of our builds. Put on one zero, their energies agreed within 0.13 meV per atom in nine of ten, but about one magnetic run in fifty ended in another state."}, "notes": ["A learned potential took the relaxation's first steps, and DFT finished it. No distortion of lower symmetry was looked for, except any that an order of spins or orbitals brings, so the crystal may be unstable against one.", "The values with spin–orbit coupling rest on a further run, with no atom moved and the spins started along c. All the others leave it out.", "The hull is built from a list of measured and predicted phases of these elements, in the same method. Most of those were relaxed by a learned potential and then loosely by DFT, which in a few left the potential's cell as it was.", "In our tests the cohesive energies of 22 transition metals missed by 0.4 eV per atom on average, and a compound carries its elements' errors in proportion.", "The states at the Fermi level are averaged over about 0.1 eV.", "A label such as Pd1 counts that element's sites, in the structure's order.", "The formation energy is relative to fcc Rh, fcc Pd (ferromagnetic in r²SCAN, unlike the real metal; the moments lower that metal by about 10 meV per Pd atom) and fcc Pt.", "Our list of phases has no other structure of this formula, so none was compared.", "The magnetic orders were compared without spin–orbit coupling, which is strong on Rh, and can change which is lowest.", "r²SCAN can give a metal moments that are too large, or that the real one lacks, and can choose the wrong order."], "structure": {"cell": {"a": 14.114, "b": 3.904, "c": 6.183, "beta": 105.11}, "sites": [["Rh", "2a", 0, 0, 0], ["Pd", "4i", 0.0899, 0, 0.4507], ["Pd", "4i", 0.1812, 0, 0.9085], ["Pd", "4i", 0.365, 0, 0.8208], ["Pd", "4i", 0.4547, 0, 0.27], ["Pt", "4i", 0.2735, 0, 0.3662]], "relaxed_in": "r²SCAN", "before_relaxation": {"source": "a calculated one from the Alexandria database", "space_group": "C2/m", "cell": {"a": 14.224, "b": 3.935, "c": 6.238, "beta": 105.2}, "sites": [["Rh", "2a", 0, 0, 0], ["Pd", "4i", 0.0902, 0, 0.4516], ["Pd", "4i", 0.1811, 0, 0.9077], ["Pd", "4i", 0.3647, 0, 0.8206], ["Pd", "4i", 0.4548, 0, 0.2701], ["Pt", "4i", 0.2729, 0, 0.3655]]}}, "values": {"formation_energy_eV_per_atom": 0.006, "energy_above_hull_meV_per_atom": 26, "cohesive_energy_eV_per_atom": 4.5, "band_gap_eV": 0.0, "states_at_fermi_level_per_eV_per_atom": 1.15, "unenhanced_sommerfeld_coefficient_mJ_per_K2_per_mol_of_atoms": 2.7, "density_g_per_cm3": 13.58, "volume_Å3_per_atom": 14.95, "magnetic_order": "ferromagnetic", "kind_of_order_is_decided_in_this_method": true, "net_moment_μB_per_formula_unit": 5.66, "formation_energy_with_spin_orbit_eV_per_atom": 0.005, "band_gap_with_spin_orbit_eV": 0.0, "states_at_fermi_level_with_spin_orbit_per_eV_per_atom": 1.19, "dimensions_of_bonding": 3, "is_polar": false, "nearest_neighbours_Å": {"Pd–Pd": 2.74, "Rh–Pd": 2.74, "Pt–Pt": 2.75}, "neighbours": {"Rh": "12 Pd (2 at 2.74, 8 at 2.75 and 2 at 2.76 Å) [cuboctahedron]", "Pd1": "1 Rh at 2.74 Å, 8 Pd at 2.75 to 2.79 Å and 3 Pt at 2.77 Å [cuboctahedron]", "Pd2": "8 Pd (4 at 2.76, 2 at 2.78 and 2 at 2.79 Å), 1 Rh at 2.76 Å and 3 Pt (2 at 2.77 and 1 at 2.79 Å) [cuboctahedron]", "Pd3": "7 Pd at 2.74 to 2.79 Å, 2 Rh at 2.75 Å and 3 Pt (1 at 2.77 and 2 at 2.79 Å) [cuboctahedron]", "Pd4": "9 Pd at 2.74 to 2.80 Å, 2 Rh at 2.75 Å and 1 Pt at 2.77 Å [cuboctahedron]", "Pt": "2 Pt at 2.75 Å and 10 Pd (7 at 2.77 and 3 at 2.79 Å) [cuboctahedron]"}, "shortest_distances_of_other_pairs_Å": {"Rh–Rh": 3.9, "Rh–Pt": 3.93}, "lowest_mixture_of_other_formulas": [{"formula": "Pd3Pt", "space_group": "Cmmm", "share_of_atoms": 0.466, "formation_energy_eV_per_atom": -0.026, "structure_is_by_analogy": true}, {"formula": "Pd7Pt", "space_group": "Fm-3m", "share_of_atoms": 0.432, "formation_energy_eV_per_atom": -0.015, "structure_is_from": "Alexandria"}, {"formula": "Rh8Pt", "space_group": "I4/mmm", "share_of_atoms": 0.102, "formation_energy_eV_per_atom": -0.012, "structure_is_from": "Alexandria"}], "energy_above_that_mixture_meV_per_atom": 26}, "run_times": {"relaxation_and_ground_state": ["The learned potential PET-MAD, first guess at the structure, which DFT may not use (11 atoms): 15 s on 4 vCPUs (AMD EPYC).", "r²SCAN single point, 2 runs (11 atoms): 22 s (72 k-points, spin-polarised) and 22 s (200 k-points, light settings) on 4 vCPUs (Intel Xeon).", "r²SCAN single point, 15 runs (spin-polarised): from 7 s (11 atoms, 240 k-points, light settings) to 2.2 min (44 atoms, 140 k-points) on 16 vCPUs, summing to 7.6 min.", "r²SCAN relaxation, 3 runs (spin-polarised): from 27 s (22 atoms, 120 k-points, 4 steps) to 77 s (44 atoms, 56 k-points, 4 steps) on 16 vCPUs, summing to 2.3 min.", "r²SCAN single point with band energies (11 atoms, 600 k-points, bands at 372 k-points, spin-polarised): 35 s on 16 vCPUs (AMD EPYC).", "r²SCAN single point with density of states (11 atoms, 135 k-points, 1,080-point k-mesh for the density of states, spin-polarised): 31 s on 16 vCPUs (Intel Xeon).", "r²SCAN+SOC single point with density of states (11 atoms, 135 k-points, 1,080-point k-mesh for the density of states): 3.0 min on 16 vCPUs (Intel Xeon).", "Together these used 3.8 vCPU-hours."]}}